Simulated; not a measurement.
{"material": "monolayer α-In₂Se₃ (octahedral In down) on Ti(11-20)", "family": "contacts to monolayer semiconductors", "design": {"channel": "octa-down-In2Se3", "contact": "Ti", "face": "(11-20)"}, "system": "monolayer α-In₂Se₃ (octahedral In down) on Ti(11-20)", "channel": "α-In₂Se₃ (octahedral In down)", "contact": "Ti", "contact_structure": "hcp", "contact_face": "(11-20)", "method": "One unstrained sheet on a slab of the contact, relaxed in r²SCAN+rVV10 by our DFT code, with 0.1 eV of Gaussian smearing, from a structure that the learned potential PET-MAD had chosen and relaxed. The free sheet's HSE06 band edges, with spin–orbit shifts from r²SCAN in VASP, are placed by the electrostatic potential at the sheet's innermost atoms. The values are the cells' weighted mean.", "check_against_measurements": {"summary": "Against published spectra of 18 monolayers on clean conductors (such as those of Bruix et al.), hole barriers were 0.20 eV off (root mean square, and 0.64 at worst), and the change from one channel to another 0.13 eV off, while three monolayer transistors' electron barriers (Xing et al. and Liu et al.) were 0.16 to 0.63 eV under the calculated ones. The change from one contact to another is much less sure: in those spectra it was 0.23 eV off, no better than predicting no change (0.20), and in devices, mostly of thicker flakes that were calculated as one sheet, it was 0.34 eV off against 0.42, a gain that rests on one laboratory's series, with only 5 of 14 large calculated changes measured at half their size or more. One more measured contact gave no result, as its relaxation didn't settle. A later comparison, with one spectrum each of MoSSe, WSSe, PtTe₂, phosphorene, arsenene and PbI₂ (such as that of Sakano et al.), was worse: their hole barriers were 0.38 eV off (0.73 for phosphorene), and a change of channel 0.41 eV, against 0.73 for predicting none. Beyond those, only the dichalcogenides of Mo and W, PtSe₂, InSe and GaSe were compared. The other properties, the metallic compounds and most of the other contacts weren't.", "properties": {"electron barrier": {"bar": "missed, with an error of 0.23 eV in a change of contact in spectra, against 0.20 for predicting no change, though it met the bar in devices and, over all the spectra, for a change of channel", "least_change_taken_as_resolved": "0.45 eV"}, "hole barrier": {"bar": "missed, with an error of 0.23 eV in a change of contact in spectra, against 0.20 for predicting no change, though it met the bar in devices and, over all the spectra, for a change of channel", "least_change_taken_as_resolved": "0.45 eV"}}, "failed": {"a barrier's change between two contacts, against spectra": "an error in a change of 0.23 eV, against a bar of 0.40 and 0.20 for predicting no change, though it beat that against devices"}}, "limits": "This is an ideal, clean and static contact to an undoped sheet, unlike a metal that is evaporated straight onto one. The free sheet's edges are moved rigidly, which leaves out the contact's screening of the gap and the mixing of their states. Barriers read from transistors can be far lower. Only pure Fe, Co and Ni have spin, and no charge density wave is looked for, though a contact's free top layer can relax into one. The sheet can shift one thin slab's work function by up to about 0.3 eV.", "notes": ["its edges are moved with the potential at its middle, so once carriers enter a band that lies on one side, the barriers can be off by about 0.3 eV"], "caution": "Some of these results are doubtful; see the notes after them.", "definitions": "The electron barrier is the sheet's conduction edge less the Fermi level, and the hole barrier the Fermi level less its valence edge. The spacing is between the two facing planes of atoms. The work of separation parts the two without letting either relax.", "free_sheet": {"structure": "α", "lattice_A": [4.028, 4.028], "ionisation_energy_eV": 6.893, "electron_affinity_eV": 5.355}, "values": {"electron_barrier_eV": -0.15, "hole_barrier_eV": 1.688, "work_function_of_slab_underside_eV": 3.318, "vacuum_level_change_on_adding_sheet_eV": 1.138, "rigid_work_of_separation_J_per_m2": 6.627, "spacing_between_outer_planes_A": 0.865}, "cells": [{"contact_thickness": "6 planes", "contact_strains": [0.0219, 0.0049], "area_A2": 168.6, "weight": 0.5, "values": {"electron_barrier_eV": -0.16, "hole_barrier_eV": 1.697, "work_function_of_slab_underside_eV": 3.308, "vacuum_level_change_on_adding_sheet_eV": 1.106, "rigid_work_of_separation_J_per_m2": 6.645, "spacing_between_outer_planes_A": 0.861}, "largest_force_eV_per_A": 0.083, "structure_from_learned_potential": {"cell_A": [[-2.014, 10.465, 0.0], [-16.111, 0.0, 0.0], [0.0, 0.0, 30.451]], "symbols": ["Se", "In", "Se", "In", "Se", "Se", "In", "Se", "In", "Se", "Se", "In", "Se", "In", "Se", "Se", "In", "Se", "In", "Se", "Se", "In", "Se", "In", "Se", "Se", "In", "Se", "In", "Se", "Se", "In", "Se", "In", "Se", "Se", "In", "Se", "In", "Se", "Se", "In", "Se", "In", "Se", "Se", "In", "Se", "In", "Se", "Se", "In", "Se", "In", "Se", "Se", "In", "Se", "In", "Se", "Ti", "Ti", "Ti", "Ti", "Ti", "Ti", "Ti", "Ti", "Ti", "Ti", "Ti", "Ti", "Ti", "Ti", "Ti", "Ti", "Ti", "Ti", "Ti", "Ti", "Ti", "Ti", "Ti", "Ti", "Ti", "Ti", "Ti", "Ti", "Ti", "Ti", "Ti", "Ti", "Ti", "Ti", "Ti", "Ti", "Ti", "Ti", "Ti", "Ti", "Ti", "Ti", "Ti", "Ti", "Ti", "Ti", "Ti", "Ti", "Ti", "Ti", "Ti", "Ti", "Ti", "Ti", "Ti", "Ti", "Ti", "Ti", "Ti", "Ti", "Ti", "Ti", "Ti", "Ti", "Ti", "Ti", "Ti", "Ti", "Ti", "Ti", "Ti", "Ti", "Ti", "Ti", "Ti", "Ti", "Ti", "Ti", "Ti", "Ti", "Ti", "Ti", "Ti", "Ti"], "positions_A": [[-14.305, 0.031, 23.372], [-14.285, 2.39, 22.21], [-14.272, 2.323, 19.679], [-12.393, 1.289, 17.818], [-13.274, -0.823, 15.261], [-16.382, 3.48, 23.337], [-16.286, 5.887, 22.299], [-16.508, 5.707, 19.781], [-14.596, 4.522, 17.991], [-16.701, 5.018, 15.22], [-18.37, 7.115, 23.336], [-18.266, 9.374, 21.981], [-18.341, 9.23, 19.436], [-16.246, 7.858, 17.997], [-18.407, 8.14, 15.278], [-10.203, 0.21, 23.003], [-10.192, 2.458, 21.576], [-10.099, 2.436, 19.01], [-7.83, 1.007, 17.655], [-10.056, 0.687, 15.271], [-12.108, 3.552, 23.083], [-12.309, 5.942, 22.033], [-12.686, 6.025, 19.523], [-10.578, 5.154, 17.885], [-11.919, 3.598, 15.26], [-14.241, 7.079, 23.43], [-14.3, 9.369, 22.119], [-14.486, 9.482, 19.591], [-12.559, 8.412, 17.875], [-13.561, 6.541, 15.269], [-6.277, 0.031, 23.359], [-6.23, 2.393, 22.203], [-6.238, 2.287, 19.674], [-4.295, 1.246, 17.869], [-5.205, -0.807, 15.235], [-8.359, 3.483, 23.257], [-8.218, 5.895, 22.243], [-8.447, 5.69, 19.725], [-6.491, 4.496, 17.986], [-8.636, 5.014, 15.249], [-10.31, 7.131, 23.258], [-10.204, 9.392, 21.909], [-10.286, 9.226, 19.362], [-8.152, 7.857, 17.97], [-10.348, 8.158, 15.286], [-2.152, 0.175, 23.105], [-2.141, 2.441, 21.72], [-2.062, 2.405, 19.158], [0.161, 1.03, 17.742], [-2.015, 0.673, 15.227], [-4.085, 3.544, 23.167], [-4.248, 5.929, 22.084], [-4.601, 5.979, 19.571], [-2.498, 5.063, 17.939], [-3.832, 3.59, 15.215], [-6.206, 7.061, 23.451], [-6.244, 9.363, 22.162], [-6.421, 9.437, 19.634], [-4.477, 8.37, 17.915], [-5.517, 6.549, 15.263], [0.436, 0.013, 14.369], [-4.549, 1.4, 14.206], [-9.53, 2.917, 14.181], [-14.325, 4.257, 14.322], [-3.1, 5.884, 14.333], [-7.965, 7.352, 14.398], [-12.852, 8.856, 14.423], [-1.246, 2.828, 14.163], [-6.239, 4.243, 14.324], [-11.072, 5.864, 14.377], [-15.952, 7.33, 14.391], [-4.742, 8.834, 14.375], [-9.612, 10.486, 14.387], [-12.454, 1.342, 14.256], [-15.609, 9.696, 12.655], [-2.391, 0.704, 12.615], [-7.296, 2.223, 12.639], [-12.177, 3.724, 12.644], [-17.06, 5.232, 12.622], [-5.821, 6.668, 12.669], [-10.689, 8.22, 12.686], [-14.62, 1.997, 12.648], [-3.414, 3.52, 12.614], [-8.304, 4.998, 12.637], [-13.225, 6.495, 12.674], [-1.99, 8.035, 12.678], [-6.881, 9.466, 12.639], [-9.746, 0.51, 12.664], [-13.234, 8.97, 11.27], [-18.125, 10.465, 11.27], [-4.891, 1.495, 11.27], [-9.782, 2.99, 11.27], [-14.673, 4.485, 11.27], [-3.452, 5.98, 11.27], [-8.343, 7.475, 11.27], [-12.131, 1.246, 11.27], [-0.911, 2.741, 11.27], [-5.802, 4.236, 11.27], [-10.693, 5.731, 11.27], [-15.584, 7.226, 11.27], [-4.364, 8.72, 11.27], [-9.254, 10.216, 11.27], [-10.789, 8.222, 9.768], [-15.68, 9.717, 9.768], [-2.446, 0.748, 9.768], [-7.336, 2.242, 9.768], [-12.227, 3.737, 9.768], [-17.118, 5.232, 9.768], [-5.898, 6.727, 9.768], [-9.686, 0.498, 9.768], [-14.577, 1.993, 9.768], [-3.356, 3.488, 9.768], [-8.248, 4.983, 9.768], [-13.138, 6.478, 9.768], [-1.918, 7.973, 9.768], [-6.809, 9.468, 9.768], [-8.343, 7.475, 8.329], [-13.234, 8.97, 8.329], [-18.125, 10.465, 8.329], [-4.891, 1.495, 8.329], [-9.782, 2.99, 8.329], [-14.673, 4.485, 8.329], [-3.452, 5.98, 8.329], [-9.254, 10.216, 8.329], [-12.131, 1.246, 8.329], [-0.911, 2.741, 8.329], [-5.802, 4.236, 8.329], [-10.693, 5.731, 8.329], [-15.584, 7.226, 8.329], [-4.364, 8.72, 8.329], [-5.898, 6.727, 7.0], [-10.789, 8.222, 7.0], [-15.68, 9.717, 7.0], [-2.446, 0.748, 7.0], [-7.336, 2.242, 7.0], [-12.227, 3.737, 7.0], [-17.118, 5.232, 7.0], [-6.809, 9.468, 7.0], [-9.686, 0.498, 7.0], [-14.577, 1.993, 7.0], [-3.356, 3.488, 7.0], [-8.248, 4.983, 7.0], [-13.138, 6.478, 7.0], [-1.918, 7.973, 7.0]]}, "structure_after_dft": {"cell_A": [[-2.014, 10.465, 0.0], [-16.111, 0.0, 0.0], [0.0, 0.0, 30.451]], "symbols": ["Se", "In", "Se", "In", "Se", "Se", "In", "Se", "In", "Se", "Se", "In", "Se", "In", "Se", "Se", "In", "Se", "In", "Se", "Se", "In", "Se", "In", "Se", "Se", "In", "Se", "In", "Se", "Se", "In", "Se", "In", "Se", "Se", "In", "Se", "In", "Se", "Se", "In", "Se", "In", "Se", "Se", "In", "Se", "In", "Se", "Se", "In", "Se", "In", "Se", "Se", "In", "Se", "In", "Se", "Ti", "Ti", "Ti", "Ti", "Ti", "Ti", "Ti", "Ti", "Ti", "Ti", "Ti", "Ti", "Ti", "Ti", "Ti", "Ti", "Ti", "Ti", "Ti", "Ti", "Ti", "Ti", "Ti", "Ti", "Ti", "Ti", "Ti", "Ti", "Ti", "Ti", "Ti", "Ti", "Ti", "Ti", "Ti", "Ti", "Ti", "Ti", "Ti", "Ti", "Ti", "Ti", "Ti", "Ti", "Ti", "Ti", "Ti", "Ti", "Ti", "Ti", "Ti", "Ti", "Ti", "Ti", "Ti", "Ti", "Ti", "Ti", "Ti", "Ti", "Ti", "Ti", "Ti", "Ti", "Ti", "Ti", "Ti", "Ti", "Ti", "Ti", "Ti", "Ti", "Ti", "Ti", "Ti", "Ti", "Ti", "Ti", "Ti", "Ti", "Ti", "Ti", "Ti", "Ti"], "positions_A": [[-14.574, 0.056, 23.07], [-14.458, 2.566, 22.258], [-14.127, 2.334, 19.73], [-12.298, 1.423, 17.649], [-13.238, -0.812, 15.34], [-16.754, 3.59, 23.0], [-16.487, 5.991, 22.009], [-16.485, 5.691, 19.472], [-14.425, 4.405, 17.957], [-16.648, 4.94, 15.337], [-18.621, 7.232, 22.885], [-18.437, 9.48, 21.526], [-18.274, 9.32, 18.983], [-16.12, 7.775, 17.752], [-18.368, 8.178, 15.363], [-10.414, 0.435, 22.614], [-10.667, 3.041, 21.26], [-9.96, 2.537, 18.351], [-7.762, 1.16, 17.325], [-10.063, 0.664, 15.295], [-12.685, 3.791, 23.609], [-12.557, 5.803, 21.984], [-12.652, 6.052, 19.396], [-10.61, 5.187, 17.746], [-11.874, 3.568, 15.304], [-14.505, 7.253, 23.103], [-14.469, 9.555, 21.832], [-14.525, 9.506, 19.266], [-12.512, 8.476, 17.734], [-13.57, 6.5, 15.374], [-6.52, 0.061, 23.012], [-6.576, 2.52, 22.063], [-6.299, 2.294, 19.541], [-4.406, 1.419, 17.634], [-5.203, -0.783, 15.335], [-8.476, 3.634, 23.343], [-8.488, 5.861, 22.058], [-8.436, 5.684, 19.488], [-6.499, 4.396, 17.82], [-8.669, 5.009, 15.34], [-10.54, 7.214, 22.948], [-10.534, 9.481, 21.584], [-10.25, 9.323, 19.029], [-8.168, 7.786, 17.769], [-10.303, 8.182, 15.352], [-2.364, 0.282, 22.567], [-2.374, 2.582, 21.256], [-2.091, 2.547, 18.716], [0.605, 1.203, 17.43], [-1.939, 0.695, 15.348], [-4.284, 3.634, 22.761], [-4.518, 6.008, 21.72], [-4.684, 6.119, 19.182], [-2.543, 5.237, 17.724], [-3.832, 3.589, 15.31], [-6.43, 7.199, 23.049], [-6.516, 9.476, 21.752], [-6.492, 9.509, 19.207], [-4.459, 8.582, 17.652], [-5.48, 6.517, 15.376], [0.468, 0.066, 14.485], [-4.512, 1.397, 14.343], [-9.505, 2.903, 14.273], [-14.306, 4.181, 14.512], [-3.043, 5.882, 14.536], [-7.918, 7.339, 14.605], [-12.816, 8.801, 14.607], [-1.239, 2.824, 14.217], [-6.275, 4.18, 14.57], [-11.07, 5.878, 14.566], [-15.952, 7.307, 14.588], [-4.724, 8.827, 14.574], [-9.572, 10.548, 14.494], [-12.432, 1.325, 14.325], [-15.581, 9.661, 12.757], [-2.403, 0.697, 12.737], [-7.304, 2.252, 12.766], [-12.17, 3.754, 12.729], [-17.037, 5.252, 12.748], [-5.775, 6.659, 12.797], [-10.65, 8.21, 12.78], [-14.595, 1.995, 12.764], [-3.415, 3.536, 12.726], [-8.333, 5.035, 12.755], [-13.28, 6.489, 12.786], [-2.023, 8.035, 12.785], [-6.882, 9.444, 12.764], [-9.759, 0.478, 12.73], [-13.234, 8.97, 11.365], [-18.125, 10.465, 11.365], [-4.891, 1.495, 11.365], [-9.782, 2.99, 11.365], [-14.673, 4.485, 11.365], [-3.452, 5.98, 11.365], [-8.343, 7.475, 11.365], [-12.131, 1.246, 11.365], [-0.911, 2.741, 11.365], [-5.802, 4.236, 11.365], [-10.693, 5.731, 11.365], [-15.584, 7.226, 11.365], [-4.364, 8.72, 11.365], [-9.254, 10.216, 11.365], [-10.789, 8.222, 9.922], [-15.68, 9.717, 9.922], [-2.446, 0.748, 9.922], [-7.336, 2.242, 9.922], [-12.227, 3.737, 9.922], [-17.118, 5.232, 9.922], [-5.898, 6.727, 9.922], [-9.686, 0.498, 9.922], [-14.577, 1.993, 9.922], [-3.356, 3.488, 9.922], [-8.248, 4.983, 9.922], [-13.138, 6.478, 9.922], [-1.918, 7.973, 9.922], [-6.809, 9.468, 9.922], [-8.343, 7.475, 8.509], [-13.234, 8.97, 8.509], [-18.125, 10.465, 8.509], [-4.891, 1.495, 8.509], [-9.782, 2.99, 8.509], [-14.673, 4.485, 8.509], [-3.452, 5.98, 8.509], [-9.254, 10.216, 8.509], [-12.131, 1.246, 8.509], [-0.911, 2.741, 8.509], [-5.802, 4.236, 8.509], [-10.693, 5.731, 8.509], [-15.584, 7.226, 8.509], [-4.364, 8.72, 8.509], [-5.898, 6.727, 7.168], [-10.789, 8.222, 7.168], [-15.68, 9.717, 7.168], [-2.446, 0.748, 7.168], [-7.336, 2.242, 7.168], [-12.227, 3.737, 7.168], [-17.118, 5.232, 7.168], [-6.809, 9.468, 7.168], [-9.686, 0.498, 7.168], [-14.577, 1.993, 7.168], [-3.356, 3.488, 7.168], [-8.248, 4.983, 7.168], [-13.138, 6.478, 7.168], [-1.918, 7.973, 7.168]]}}, {"contact_thickness": "7 planes", "contact_strains": [0.0219, 0.0049], "area_A2": 168.6, "weight": 0.5, "values": {"electron_barrier_eV": -0.141, "hole_barrier_eV": 1.678, "work_function_of_slab_underside_eV": 3.328, "vacuum_level_change_on_adding_sheet_eV": 1.17, "rigid_work_of_separation_J_per_m2": 6.609, "spacing_between_outer_planes_A": 0.869}, "largest_force_eV_per_A": 0.026, "structure_from_learned_potential": {"cell_A": [[-2.014, 10.465, 0.0], [-16.111, 0.0, 0.0], [0.0, 0.0, 31.914]], "symbols": ["Se", "In", "Se", "In", "Se", "Se", "In", "Se", "In", "Se", "Se", "In", "Se", "In", "Se", "Se", "In", "Se", "In", "Se", "Se", "In", "Se", "In", "Se", "Se", "In", "Se", "In", "Se", "Se", "In", "Se", "In", "Se", "Se", "In", "Se", "In", "Se", "Se", "In", "Se", "In", "Se", "Se", "In", "Se", "In", "Se", "Se", "In", "Se", "In", "Se", "Se", "In", "Se", "In", "Se", "Ti", "Ti", "Ti", "Ti", "Ti", "Ti", "Ti", "Ti", "Ti", "Ti", "Ti", "Ti", "Ti", "Ti", "Ti", "Ti", "Ti", "Ti", "Ti", "Ti", "Ti", "Ti", "Ti", "Ti", "Ti", "Ti", "Ti", "Ti", "Ti", "Ti", "Ti", "Ti", "Ti", "Ti", "Ti", "Ti", "Ti", "Ti", "Ti", "Ti", "Ti", "Ti", "Ti", "Ti", "Ti", "Ti", "Ti", "Ti", "Ti", "Ti", "Ti", "Ti", "Ti", "Ti", "Ti", "Ti", "Ti", "Ti", "Ti", "Ti", "Ti", "Ti", "Ti", "Ti", "Ti", "Ti", "Ti", "Ti", "Ti", "Ti", "Ti", "Ti", "Ti", "Ti", "Ti", "Ti", "Ti", "Ti", "Ti", "Ti", "Ti", "Ti", "Ti", "Ti", "Ti", "Ti", "Ti", "Ti", "Ti", "Ti", "Ti", "Ti", "Ti", "Ti", "Ti", "Ti", "Ti", "Ti"], "positions_A": [[-14.32, 0.022, 24.836], [-14.299, 2.381, 23.674], [-14.276, 2.314, 21.143], [-12.391, 1.282, 19.284], [-13.275, -0.825, 16.724], [-16.395, 3.47, 24.802], [-16.299, 5.876, 23.763], [-16.501, 5.704, 21.243], [-14.588, 4.516, 19.455], [-16.702, 5.014, 16.681], [-18.382, 7.104, 24.8], [-18.28, 9.363, 23.446], [-18.341, 9.226, 20.901], [-16.246, 7.856, 19.46], [-18.407, 8.137, 16.736], [-10.219, 0.196, 24.477], [-10.209, 2.446, 23.056], [-10.106, 2.431, 20.491], [-7.836, 1.008, 19.13], [-10.06, 0.682, 16.734], [-12.126, 3.541, 24.559], [-12.324, 5.93, 23.506], [-12.679, 6.014, 20.994], [-10.572, 5.143, 19.358], [-11.921, 3.594, 16.722], [-14.257, 7.069, 24.898], [-14.316, 9.358, 23.586], [-14.484, 9.474, 21.056], [-12.556, 8.401, 19.342], [-13.565, 6.54, 16.729], [-6.288, 0.021, 24.827], [-6.244, 2.383, 23.67], [-6.232, 2.285, 21.141], [-4.293, 1.244, 19.331], [-5.208, -0.81, 16.7], [-8.372, 3.474, 24.727], [-8.234, 5.884, 23.709], [-8.439, 5.689, 21.189], [-6.483, 4.495, 19.452], [-8.639, 5.01, 16.711], [-10.322, 7.118, 24.729], [-10.219, 9.38, 23.382], [-10.286, 9.223, 20.836], [-8.156, 7.857, 19.435], [-10.351, 8.153, 16.747], [-2.166, 0.163, 24.569], [-2.157, 2.43, 23.189], [-2.062, 2.403, 20.627], [0.159, 1.026, 19.207], [-2.018, 0.67, 16.692], [-4.1, 3.535, 24.636], [-4.262, 5.919, 23.551], [-4.592, 5.974, 21.036], [-2.49, 5.057, 19.402], [-3.834, 3.589, 16.677], [-6.222, 7.051, 24.914], [-6.259, 9.352, 23.623], [-6.418, 9.433, 21.094], [-4.472, 8.362, 19.379], [-5.517, 6.548, 16.725], [0.437, 0.012, 15.836], [-4.546, 1.396, 15.672], [-9.534, 2.911, 15.642], [-14.326, 4.255, 15.784], [-3.099, 5.881, 15.79], [-7.966, 7.348, 15.859], [-12.856, 8.852, 15.878], [-1.251, 2.826, 15.626], [-6.239, 4.246, 15.787], [-11.076, 5.861, 15.838], [-15.957, 7.327, 15.85], [-4.743, 8.832, 15.834], [-9.616, 10.479, 15.847], [-12.456, 1.339, 15.713], [-15.606, 9.694, 14.115], [-2.383, 0.701, 14.078], [-7.289, 2.221, 14.103], [-12.168, 3.723, 14.104], [-17.055, 5.228, 14.08], [-5.814, 6.667, 14.126], [-10.683, 8.22, 14.142], [-14.626, 1.998, 14.11], [-3.421, 3.517, 14.074], [-8.31, 4.999, 14.097], [-13.232, 6.496, 14.13], [-2.0, 8.038, 14.133], [-6.887, 9.466, 14.098], [-9.753, 0.511, 14.123], [-13.234, 8.97, 12.726], [-18.125, 10.465, 12.726], [-4.891, 1.495, 12.726], [-9.782, 2.99, 12.726], [-14.673, 4.485, 12.726], [-3.452, 5.98, 12.726], [-8.343, 7.475, 12.726], [-12.131, 1.246, 12.726], [-0.911, 2.741, 12.726], [-5.802, 4.236, 12.726], [-10.693, 5.731, 12.726], [-15.584, 7.226, 12.726], [-4.364, 8.72, 12.726], [-9.254, 10.216, 12.726], [-10.789, 8.222, 11.254], [-15.68, 9.717, 11.254], [-2.446, 0.748, 11.254], [-7.336, 2.242, 11.254], [-12.227, 3.737, 11.254], [-17.118, 5.232, 11.254], [-5.898, 6.727, 11.254], [-9.686, 0.498, 11.254], [-14.577, 1.993, 11.254], [-3.356, 3.488, 11.254], [-8.248, 4.983, 11.254], [-13.138, 6.478, 11.254], [-1.918, 7.973, 11.254], [-6.809, 9.468, 11.254], [-8.343, 7.475, 9.762], [-13.234, 8.97, 9.762], [-18.125, 10.465, 9.762], [-4.891, 1.495, 9.762], [-9.782, 2.99, 9.762], [-14.673, 4.485, 9.762], [-3.452, 5.98, 9.762], [-9.254, 10.216, 9.762], [-12.131, 1.246, 9.762], [-0.911, 2.741, 9.762], [-5.802, 4.236, 9.762], [-10.693, 5.731, 9.762], [-15.584, 7.226, 9.762], [-4.364, 8.72, 9.762], [-5.898, 6.727, 8.328], [-10.789, 8.222, 8.328], [-15.68, 9.717, 8.328], [-2.446, 0.748, 8.328], [-7.336, 2.242, 8.328], [-12.227, 3.737, 8.328], [-17.118, 5.232, 8.328], [-6.809, 9.468, 8.328], [-9.686, 0.498, 8.328], [-14.577, 1.993, 8.328], [-3.356, 3.488, 8.328], [-8.248, 4.983, 8.328], [-13.138, 6.478, 8.328], [-1.918, 7.973, 8.328], [-3.452, 5.98, 7.0], [-8.343, 7.475, 7.0], [-13.234, 8.97, 7.0], [-18.125, 10.465, 7.0], [-4.891, 1.495, 7.0], [-9.782, 2.99, 7.0], [-14.673, 4.485, 7.0], [-4.364, 8.72, 7.0], [-9.254, 10.216, 7.0], [-12.131, 1.246, 7.0], [-0.911, 2.741, 7.0], [-5.802, 4.236, 7.0], [-10.693, 5.731, 7.0], [-15.584, 7.226, 7.0]]}, "structure_after_dft": {"cell_A": [[-2.014, 10.465, 0.0], [-16.111, 0.0, 0.0], [0.0, 0.0, 31.914]], "symbols": ["Se", "In", "Se", "In", "Se", "Se", "In", "Se", "In", "Se", "Se", "In", "Se", "In", "Se", "Se", "In", "Se", "In", "Se", "Se", "In", "Se", "In", "Se", "Se", "In", "Se", "In", "Se", "Se", "In", "Se", "In", "Se", "Se", "In", "Se", "In", "Se", "Se", "In", "Se", "In", "Se", "Se", "In", "Se", "In", "Se", "Se", "In", "Se", "In", "Se", "Se", "In", "Se", "In", "Se", "Ti", "Ti", "Ti", "Ti", "Ti", "Ti", "Ti", "Ti", "Ti", "Ti", "Ti", "Ti", "Ti", "Ti", "Ti", "Ti", "Ti", "Ti", "Ti", "Ti", "Ti", "Ti", "Ti", "Ti", "Ti", "Ti", "Ti", "Ti", "Ti", "Ti", "Ti", "Ti", "Ti", "Ti", "Ti", "Ti", "Ti", "Ti", "Ti", "Ti", "Ti", "Ti", "Ti", "Ti", "Ti", "Ti", "Ti", "Ti", "Ti", "Ti", "Ti", "Ti", "Ti", "Ti", "Ti", "Ti", "Ti", "Ti", "Ti", "Ti", "Ti", "Ti", "Ti", "Ti", "Ti", "Ti", "Ti", "Ti", "Ti", "Ti", "Ti", "Ti", "Ti", "Ti", "Ti", "Ti", "Ti", "Ti", "Ti", "Ti", "Ti", "Ti", "Ti", "Ti", "Ti", "Ti", "Ti", "Ti", "Ti", "Ti", "Ti", "Ti", "Ti", "Ti", "Ti", "Ti", "Ti", "Ti"], "positions_A": [[-14.62, -0.009, 24.513], [-14.407, 2.568, 23.946], [-14.285, 2.333, 21.401], [-12.642, 1.415, 19.357], [-13.257, -0.79, 16.8], [-16.79, 3.633, 24.452], [-16.412, 5.999, 23.437], [-16.638, 5.761, 20.868], [-14.7, 4.266, 19.613], [-16.678, 4.994, 16.789], [-18.567, 7.301, 24.213], [-18.426, 9.538, 22.793], [-18.285, 9.582, 20.256], [-16.298, 7.871, 19.164], [-18.438, 8.14, 16.816], [-10.493, 0.61, 23.868], [-10.637, 3.12, 22.528], [-10.207, 2.492, 19.903], [-7.823, 1.069, 18.874], [-10.092, 0.717, 16.785], [-12.838, 3.907, 25.361], [-12.283, 5.404, 23.262], [-12.872, 6.047, 20.674], [-10.764, 5.242, 19.144], [-11.897, 3.601, 16.749], [-14.295, 7.154, 24.309], [-14.508, 9.533, 23.276], [-14.597, 9.493, 20.685], [-12.598, 8.513, 19.136], [-13.581, 6.55, 16.873], [-6.566, 0.089, 24.451], [-6.59, 2.553, 23.512], [-6.407, 2.282, 20.986], [-4.459, 1.438, 19.097], [-5.239, -0.795, 16.799], [-8.63, 3.663, 24.572], [-8.458, 6.009, 23.476], [-8.554, 5.627, 20.918], [-6.541, 4.391, 19.263], [-8.682, 4.998, 16.803], [-10.597, 7.226, 24.322], [-10.588, 9.523, 23.019], [-10.309, 9.23, 20.473], [-8.154, 7.726, 19.207], [-10.318, 8.204, 16.829], [-2.34, 0.308, 23.959], [-2.403, 2.643, 22.713], [-2.232, 2.638, 20.177], [1.19, 2.048, 17.587], [-1.989, 0.655, 16.829], [-4.333, 3.671, 24.246], [-4.485, 6.04, 23.166], [-4.784, 6.169, 20.638], [-2.694, 5.233, 19.155], [-3.844, 3.563, 16.761], [-6.398, 7.255, 24.504], [-6.52, 9.54, 23.199], [-6.548, 9.515, 20.65], [-4.451, 8.648, 19.118], [-5.503, 6.503, 16.841], [0.366, -0.057, 15.912], [-4.542, 1.376, 15.808], [-9.528, 2.924, 15.7], [-14.291, 4.361, 15.834], [-3.066, 5.855, 16.009], [-7.938, 7.329, 16.072], [-12.832, 8.846, 16.09], [-1.301, 2.82, 15.772], [-6.286, 4.17, 16.016], [-11.064, 5.898, 16.036], [-15.99, 7.359, 16.075], [-4.777, 8.813, 16.039], [-9.602, 10.576, 15.985], [-12.428, 1.349, 15.772], [-15.569, 9.668, 14.222], [-2.421, 0.693, 14.212], [-7.313, 2.247, 14.228], [-12.176, 3.779, 14.172], [-17.038, 5.243, 14.216], [-5.785, 6.651, 14.26], [-10.646, 8.226, 14.259], [-14.614, 2.044, 14.284], [-3.415, 3.52, 14.188], [-8.326, 5.034, 14.216], [-13.249, 6.538, 14.261], [-2.03, 8.019, 14.232], [-6.897, 9.434, 14.227], [-9.765, 0.48, 14.206], [-13.234, 8.97, 12.828], [-18.125, 10.465, 12.828], [-4.891, 1.495, 12.828], [-9.782, 2.99, 12.828], [-14.673, 4.485, 12.828], [-3.452, 5.98, 12.828], [-8.343, 7.475, 12.828], [-12.131, 1.246, 12.828], [-0.911, 2.741, 12.828], [-5.802, 4.236, 12.828], [-10.693, 5.731, 12.828], [-15.584, 7.226, 12.828], [-4.364, 8.72, 12.828], [-9.254, 10.216, 12.828], [-10.789, 8.222, 11.373], [-15.68, 9.717, 11.373], [-2.446, 0.748, 11.373], [-7.336, 2.242, 11.373], [-12.227, 3.737, 11.373], [-17.118, 5.232, 11.373], [-5.898, 6.727, 11.373], [-9.686, 0.498, 11.373], [-14.577, 1.993, 11.373], [-3.356, 3.488, 11.373], [-8.248, 4.983, 11.373], [-13.138, 6.478, 11.373], [-1.918, 7.973, 11.373], [-6.809, 9.468, 11.373], [-8.343, 7.475, 9.938], [-13.234, 8.97, 9.938], [-18.125, 10.465, 9.938], [-4.891, 1.495, 9.938], [-9.782, 2.99, 9.938], [-14.673, 4.485, 9.938], [-3.452, 5.98, 9.938], [-9.254, 10.216, 9.938], [-12.131, 1.246, 9.938], [-0.911, 2.741, 9.938], [-5.802, 4.236, 9.938], [-10.693, 5.731, 9.938], [-15.584, 7.226, 9.938], [-4.364, 8.72, 9.938], [-5.898, 6.727, 8.509], [-10.789, 8.222, 8.509], [-15.68, 9.717, 8.509], [-2.446, 0.748, 8.509], [-7.336, 2.242, 8.509], [-12.227, 3.737, 8.509], [-17.118, 5.232, 8.509], [-6.809, 9.468, 8.509], [-9.686, 0.498, 8.509], [-14.577, 1.993, 8.509], [-3.356, 3.488, 8.509], [-8.248, 4.983, 8.509], [-13.138, 6.478, 8.509], [-1.918, 7.973, 8.509], [-3.452, 5.98, 7.167], [-8.343, 7.475, 7.167], [-13.234, 8.97, 7.167], [-18.125, 10.465, 7.167], [-4.891, 1.495, 7.167], [-9.782, 2.99, 7.167], [-14.673, 4.485, 7.167], [-4.364, 8.72, 7.167], [-9.254, 10.216, 7.167], [-12.131, 1.246, 7.167], [-0.911, 2.741, 7.167], [-5.802, 4.236, 7.167], [-10.693, 5.731, 7.167], [-15.584, 7.226, 7.167]]}}], "notes_on_the_results": {"notes": ["the sheet is polar, so its ionisation energy and affinity are those of the side that faces the contact; on the free sheet's far side the vacuum level differs from that side's by −1.36 eV, in r²SCAN", "in the slab's own method the sheet's conduction edge lies at −0.28 eV from the Fermi level, so with 0.1 eV of smearing electrons enter that band and hold the Fermi level there; the electron barrier uses HSE06's edge with its spin–orbit shift, which lies at +0.13 eV from that one", "a bond in the sheet has changed by over 10%, so the barriers only say where the free sheet's edges would lie"]}, "run_times": ["starting structure from the learned potential PET-MAD, 2 runs (144 to 158 atoms): 198 to 227 s each on 16 vCPUs (AMD EPYC).", "r²SCAN+rVV10 relaxation in our DFT code, 4 runs (144 to 158 atoms): 1,308 to 5,430 s each on 60 vCPUs (AMD EPYC, Intel Xeon).", "r²SCAN+rVV10 single point in our DFT code, 2 runs (144 to 158 atoms): 313 to 337 s each on 60 vCPUs (AMD EPYC).", "r²SCAN+rVV10 single points on the whole and its two parts in our DFT code, 2 runs (144 to 158 atoms): 601 to 668 s each on 60 vCPUs (AMD EPYC, Intel Xeon)."]}